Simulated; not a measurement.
{"step": "N–H → bare N + H on a nearby anion", "site": "a dangling bond on N, backed by three Ga", "place": "0.9 Å into the GaN from interface 2, the N face, (000-1), of GaN under Si₃N₄", "stack": "Si₃N₄ on the polar faces of GaN", "series": ["the step X–H → bare X + H on a nearby anion (X is the site's own atom), at the dangling bonds in a stack of Si₃N₄ on the polar faces of GaN", "X–H → bare X + H on a nearby anion (X is the site's own atom), at the dangling bond that H174 leaves in a stack of Si₃N₄ on the polar faces of Al₀.₂₅Ga₀.₇₅N, and in stacks of the same bonding, by the channel's share of Al"], "model": "The clean cell has 292 atoms and is 11.5 × 11.5 Å in the plane. It repeats 12 Å of GaN and 11 Å of amorphous Si₃N₄, with no vacuum. In the plane the GaN has r²SCAN's lattice constant (a = 3.184 Å). The film is one small network of about 3.0 g/cm³, which stands in for the glass. 10% of its atoms are H, which its band edges and permittivity leave out. Interface 1 has 13 Ga–N bonds to the film. Interface 2 has seven N–Si bonds to the film, with three threefold N atoms left unbonded to it. Both faces' bonding was chosen by counting electrons, to fill every bond and to offset the crystal's polarisation. In r²SCAN the highest filled level, which lies mostly on N in the film, is 0.4 eV over the channel's valence edge. The cell has one twofold N atom, five fourfold N atoms and one fivefold Si atom. The cell is one of 48 networks that were annealed by switching bonds under a model of springs, with 21 H atoms on chosen sorts of site. The learned potential PET-MAD relaxed the lowest, and r²SCAN chose among eight for a low energy, a clean gap, a small field in the channel and a usual density. The cell was aged until 47 anneals and pushes with PET-MAD proposed nothing that r²SCAN put 0.01 eV lower. r²SCAN then relaxed its atoms and its period. A real interface has many local structures, and this is only one.", "method": "Plane-wave PAW DFT in our DFT code, with waves that fade out about a cutoff of 510 eV and end at 561, the one k-point (¼, ¼, ¼) and 0.01 eV of Gaussian smearing. A model of springs sketched routes for this step, with its possible partners and the sides from which they meet. A learned potential followed those, and proposed 3 routes. The meta-GGA r²SCAN took a single point at each one's top, and relaxed the ends of the lowest 1, with all atoms free in a fixed lattice. It ran a climbing-image nudged elastic band of five inner images on 1 of them. The screened hybrid HSE06 then relaxed that route's ends and band again. The values in the double range-separated hybrid HISS are single points on HSE06's structures. The values in the GGA RPBE are single points on r²SCAN's structures. The periodic images of each stage's fitted dipole are removed by this study's own model of layered dielectrics. Every functional's start, top and end were solved with a search for lower electronic states. This is one step at one site of one model, and another mechanism can be lower. The energies have no vibrations, tunnelling or temperature.", "known_errors": "Against 10 measured activation energies of H₂'s reaction with dangling bonds and of the H's loss, with zero-point terms, HSE06 was 0.35 eV off on average (16% of their size). That missed our marks, but beat predicting no change between like cases. The others' mean misses were: HISS 0.36 eV (17%), r²SCAN 0.39 eV (18%). At the Si and Ge of a channel, its barriers counted from H₂ in the gas were on average 0.33 eV too low (21%), and its energies to free an H atom 0.48 eV too high (18%). Some of the measured barriers count from H₂ dissolved in the oxide, which could move that first error by 0.1 eV (6%) either way. Those are all in Si, SiGe, SiC or SiO₂, and no other material's, passivant's or step's energy was checked. In 162 cases drawn at random, a wider search from another seed found a top over 0.1 eV lower in r²SCAN for 11, by up to 1.05 eV (65% of its barrier). In 124 cases, VASP's r²SCAN barrier on the same structures differed by 0.01 eV on average (0.9%).", "conventions": "The reaction energy is the end's less the start's. Each is this route's own local minimum, with the reactants or the products side by side, and their lowest form can lie well under it. Atoms keep their numbers in the clean stack, but for added ones and the site's own H, which follow those, and z runs across the layers. Each near atom is given in one periodic image, so a bond may cross the cell's edge. An IAO charge is an atom's charge in our DFT code's intrinsic atomic orbitals.", "bonds_in_HSE06": {"broken": ["N13–H293"], "formed": ["N173–H293"]}, "barrier_eV": {"HSE06": 0.49, "HISS": 0.62, "r²SCAN": 0.45, "RPBE": 0.34}, "reverse_barrier_eV": {"HSE06": 0.34, "HISS": 0.46, "r²SCAN": 0.32, "RPBE": 0.22}, "reaction_energy_eV": {"HSE06": 0.14, "HISS": 0.16, "r²SCAN": 0.13, "RPBE": 0.13}, "agreement_of_the_functionals": {"spread_of_the_barrier": "0.28 eV, or 57% of HSE06's barrier", "all_give_the_reaction_energy_one_sign": true}, "paths": {"HSE06": {"distance_along_it_angstrom": [0.0, 0.34, 0.64, 0.97, 1.23, 1.54, 1.77], "uncorrected_energy_eV": [0.0, 0.03, 0.19, 0.49, 0.29, 0.17, 0.15], "lengths_angstrom": {"N13–H293": [1.02, 1.03, 1.07, 1.33, 1.64, 1.87, 1.94], "N173–H293": [2.12, 1.95, 1.7, 1.31, 1.09, 1.04, 1.03]}}, "r²SCAN": {"distance_along_it_angstrom": [0.0, 0.34, 0.66, 0.97, 1.26, 1.5, 1.78], "uncorrected_energy_eV": [0.0, 0.03, 0.19, 0.45, 0.25, 0.16, 0.14], "lengths_angstrom": {"N13–H293": [1.02, 1.03, 1.08, 1.33, 1.67, 1.84, 1.94], "N173–H293": [2.12, 1.96, 1.68, 1.32, 1.08, 1.04, 1.03]}}}, "hydrogen's_vibrations_in_r²SCAN": {"moving_atoms_with_all_others_held": ["H293"], "harmonic_modes_per_cm": {"start": [874, 1027, 3238], "top": ["1265i", 1243, 1518], "end": [674, 1203, 3078]}, "zero_point_energy_to_add_eV": {"barrier": {"H": -0.147, "D": -0.104}, "reverse_barrier": {"H": -0.136, "D": -0.096}, "reaction_energy": {"H": -0.011, "D": -0.008}}}, "rates": {"about": "Estimates as (kT/h) exp(−barrier/kT), with any zero-point term above, and with no entropy or tunnelling. They are for atoms that already lie as at that end, so the supply of a reactant isn't in them. A barrier under 0.15 eV has none, nor has a path with no top between its ends, or an end that is held or that lies over a dip. The isotope ratio is from the harmonic partition functions of the modes above. An error of 0.1 eV is a factor of 18 at 125 °C, and of 6 at 400 °C.", "forward at 125 °C": {"log10_per_second": {"HSE06": 8.6, "HISS": 6.9, "r²SCAN": 9.1, "RPBE": 10.5}, "spread_in_decades": 3.6, "rate_over_that_with_D_for_every_moving_H": 3.8}, "forward at 400 °C": {"log10_per_second": {"HSE06": 10.6, "HISS": 9.6, "r²SCAN": 10.9, "RPBE": 11.7}, "spread_in_decades": 2.1, "rate_over_that_with_D_for_every_moving_H": 2.3}, "reverse at 125 °C": {"log10_per_second": {"HSE06": 10.3, "HISS": 8.8, "r²SCAN": 10.6}, "spread_in_decades": 1.8, "rate_over_that_with_D_for_every_moving_H": 3.5}, "reverse at 400 °C": {"log10_per_second": {"HSE06": 11.6, "HISS": 10.7, "r²SCAN": 11.8}, "spread_in_decades": 1.1, "rate_over_that_with_D_for_every_moving_H": 2.2}}, "electrons_in_HSE06": {"gap of GaN, eV": 3.21, "start": {"iao_charges": {"H293": 0.3, "N13": -0.83, "N173": -1.19}, "localised orbitals over the valence edge of GaN": [{"eV": -0.17, "spin": "both", "filling": 1.0, "largest_shares": {"N173": 0.23, "N263": 0.06, "N268": 0.06, "N270": 0.04}}]}, "top": {"iao_charges": {"H293": 0.29, "N13": -0.88, "N173": -1.1}}, "end": {"iao_charges": {"H293": 0.3, "N13": -0.94, "N173": -1.02}, "localised orbitals over the valence edge of GaN": [{"eV": 0.24, "spin": "both", "filling": 1.0, "largest_shares": {"N13": 0.42, "N246": 0.07}}]}}, "ends_in_HSE06": {"start": [{"atom": "H293", "bonds_angstrom": {"N13": 1.023}}, {"atom": "N13", "bonds_angstrom": {"H293": 1.023, "Ga27": 1.92, "Ga26": 1.928, "Ga29": 1.938}, "bond_angles_degrees": [101.0, 102.8, 110.9, 113.4, 113.8, 114.0]}, {"atom": "N173", "bonds_angstrom": {"Si230": 1.686, "Si204": 1.693}, "bond_angles_degrees": [133.4]}], "end": [{"atom": "H293", "bonds_angstrom": {"N173": 1.03}}, {"atom": "N13", "bonds_angstrom": {"Ga27": 1.863, "Ga26": 1.87, "Ga29": 1.873}, "bond_angles_degrees": [108.9, 112.1, 114.2]}, {"atom": "N173", "bonds_angstrom": {"H293": 1.03, "Si230": 1.764, "Si204": 1.773}, "bond_angles_degrees": [103.6, 117.0, 135.0]}]}, "near_atoms_in_HSE06_angstrom": {"start": {"H293": [-0.03, -0.59, 0.29], "N173": [0.21, 0.85, -1.23], "N13": [0.02, -0.75, 1.3], "Si230": [0.7, -0.52, -2.09], "Ga27": [-1.28, 0.5, 1.94], "Ga29": [1.85, -0.27, 1.73], "H161": [-1.04, 2.19, 0.4], "H162": [2.18, 1.51, 0.15], "N246": [1.55, -1.86, -1.2], "Si204": [-0.73, 2.2, -1.64], "N14": [-0.87, 2.29, 1.39], "N15": [2.25, 1.53, 1.17], "H163": [-2.98, 0.02, 0.26], "Ga26": [-0.44, -2.55, 1.83], "H168": [-2.5, -1.77, -0.99], "N263": [-2.46, 2.26, -1.16], "N252": [-0.49, -1.03, -3.31], "N260": [1.91, -0.12, -3.24], "N237": [-1.35, 1.86, -3.24], "N10": [0.9, -3.7, 1.06], "N183": [-0.06, 3.86, -1.4], "N44": [1.82, -0.26, 3.69], "Ga58": [0.07, -0.78, 4.39], "N41": [-0.41, -2.56, 3.75]}, "top, those over 0.1 Å from the start": {"H293": [0.0, 0.0, 0.0], "N173": [0.09, 0.68, -1.12], "N13": [0.02, -0.65, 1.16], "Si230": [0.68, -0.62, -2.09], "H161": [-1.1, 2.28, 0.42], "Ga26": [-0.43, -2.43, 1.75], "N183": [-0.03, 3.77, -1.35]}, "end, those over 0.1 Å from the start": {"H293": [0.09, 0.48, -0.25]}}, "run_times": ["r²SCAN relaxation in our DFT code (292 atoms): 60 s on 16 vCPUs (AMD EPYC).", "r²SCAN single point with a search for lower states in our DFT code, 4 runs (292 atoms): 124 to 486 s each on 16 vCPUs (AMD EPYC, Intel Xeon).", "sketches of the reaction's routes from a model of springs: 4 s on 2 vCPUs (AMD EPYC).", "searches for saddles and their ends with a learned potential, and not DFT (292 atoms): 19 s on one shared H100.", "r²SCAN single point in our DFT code, 3 runs (292 atoms): 43 to 112 s each on 16 vCPUs (AMD EPYC, Intel Xeon).", "r²SCAN relaxation of a reaction's end in our DFT code, 2 runs (292 atoms): 175 to 212 s each on 16 vCPUs (Intel Xeon, Intel Xeon 6975P-C).", "r²SCAN elastic band in our DFT code (292 atoms): 1,036 s on 16 vCPUs (AMD EPYC 9755).", "HSE06 relaxation in our DFT code (292 atoms): 520 s on 16 vCPUs (AMD EPYC).", "HSE06 single point with a search for lower states in our DFT code (292 atoms): 599 s on 32 vCPUs (AMD EPYC).", "HSE06 relaxation of a reaction's end in our DFT code (292 atoms): 469 s on 16 vCPUs (Intel Xeon).", "HSE06 relaxation of a reaction's end in our DFT code (292 atoms): 19 s on one H100.", "HSE06 elastic band in our DFT code (292 atoms): 81 s on one H100.", "HSE06 single point with a search for lower states in our DFT code, 3 runs (292 atoms): 42 to 48 s each on one H100.", "HISS single point with a search for lower states in our DFT code, 3 runs (292 atoms): 53 to 74 s each on one H100.", "HISS single point with a search for lower states in our DFT code (292 atoms): 620 s on 32 vCPUs (AMD EPYC).", "RPBE single point with a search for lower states in our DFT code, 4 runs (292 atoms): 113 to 216 s each on 16 vCPUs (AMD EPYC, Intel Xeon).", "r²SCAN displacements of hydrogen in our DFT code, 3 runs (292 atoms): 195 to 279 s each on 16 vCPUs (AMD EPYC, Intel Xeon)."]}